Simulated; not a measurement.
{"formula": "Bi4GeTe7", "space_group": "P-3m1", "property": "a calculation that gave no result", "of": "an insulator's gap by self-consistent GW, the same whatever the starting functional", "method": {"name": "QSGW, starting from the crystal as relaxed in r²SCAN+rVV10", "program": "Our DFT code; VASP 6.6.1", "in_general": "Quasiparticle self-consistent GW iterates the levels and orbitals until they reproduce themselves, so it doesn't depend on the starting functional. Its screening lacks the attraction between electrons and holes and is too weak, so its gaps were 0.55 eV wider than measured ones on average over 154 crystals (Großmann and colleagues, 2025). Spin–orbit coupling and phonons, which both narrow gaps, are left out. Our DFT code calculates the first step and VASP the further cycles. Our own scripts extrapolate the first step in plane waves and k-points, add the cycles' change, corrected for their coarse mesh, and interpolate onto denser bands.", "caveats": ["The real crystal has Ge and Bi partly mixed. This is an ordered model of it."]}, "notes": ["Its times may leave out other runs that it had begun."], "structure": {"cell": {"a": 4.359, "c": 24.436}, "sites": [["Bi", "2d", "1/3", "2/3", 0.1523], ["Bi", "2d", "1/3", "2/3", 0.4159], ["Ge", "1a", 0, 0, 0], ["Te", "1b", 0, 0, 0.5], ["Te", "2c", 0, 0, 0.2231], ["Te", "2d", "1/3", "2/3", 0.6549], ["Te", "2d", "1/3", "2/3", 0.9329]], "relaxed_in": "r²SCAN+rVV10", "starting_structure": "a calculated one from the Materials Project"}, "notes_on_the_results": {"notes": ["It stopped with an error."]}, "run_times": {"this_calculation": ["Our DFT code, G₀W₀@HSE06 quasiparticle energies with their ground state (12 atoms, 16 k-points, 1,006 bands, 100 eV screening cutoff): 68 s on 16 vCPUs (AMD EPYC).", "Our DFT code, G₀W₀@HSE06 quasiparticle energies with their ground state (12 atoms, 36 k-points, 1,006 bands, 100 eV screening cutoff): 2.0 min on 60 vCPUs (AMD EPYC).", "Our DFT code, G₀W₀@r²SCAN quasiparticle energies with their ground state, 2 runs (12 atoms, 4 k-points): 18 s (1,006 bands, 100 eV screening cutoff) and 40 s (1,092 bands, 105 eV screening cutoff) on 4 vCPUs (AMD EPYC).", "Our DFT code, G₀W₀@r²SCAN quasiparticle energies with their ground state (12 atoms, 4 k-points, 3,937 bands, 260 eV screening cutoff): 96 s on 60 vCPUs (Intel Xeon).", "Our DFT code, G₀W₀@r²SCAN quasiparticle energies with their ground state (12 atoms, 4 k-points, 2,044 bands, 165 eV screening cutoff): 36 s on 16 vCPUs (Intel Xeon).", "Our DFT code, r²SCAN+rVV10 single point with band energies (12 atoms, 98 k-points, bands at 5 k-points): 15 s on 4 vCPUs (AMD EPYC)."]}}